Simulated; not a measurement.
{"formula": "LaAm5N6", "space_group": "C2/m", "property": "magnetic ground state among collinear orders", "method": {"name": "r²SCAN", "program": "dft", "known_error": "On compounds of Ce, Yb and the actinides in our tests, it told rightly whether a magnet has a net moment or is an antiferromagnet in 29 of 41, and gave moments to 30 of 43 that have no magnetic order."}, "notes": ["The moments are spins alone, and a site's is that within a sphere whose radius is about 0.4 of its atom's shortest bond.", "A label such as Am1 counts that element's sites, in the structure's order.", "The values with spin–orbit coupling rest on a further run, with no atom moved and the spins started along c. All the others leave it out.", "The polarisation is averaged over about 0.1 eV.", "Nearly all the compounds of Am from which the hull is built are copies of like elements' compounds, so a missing competing phase is likelier than usual.", "A partly filled 5f shell has several states in r²SCAN, and a calculation can end in one that is up to 0.1 eV per atom above the lowest, with another gap and another ranking of the magnetic orders. In our tests, r²SCAN's volumes for metals with moments on americium ran from 4 to 15% too large. In our tests against measurement, r²SCAN bound trivalent americium too weakly, by about 0.8 eV for each Am atom, and tetravalent by 0.4. So it can make americium divalent where it really isn't.", "The moments on americium are the spins alone, without the orbital moment. In trivalent americium, the usual kind, the orbital moment cancels the spin, so americium may really have no moment.", "The fillings of the 5f orbitals in these states weren't compared, so some of the difference between them may not be a coupling of the spins.", "r²SCAN can give a metal moments that are too large, or that the real one lacks, and can choose the wrong order."], "caution": "Some of these results are doubtful; see the notes after them.", "values": {"magnetic_order": "ferromagnetic", "kind_of_order_is_decided_in_this_method": true, "net_moment_μB_per_formula_unit": 30.0, "magnetisation_T": 1.81, "site_moments_μB": {"La": 0.09, "Am1": 5.49, "Am2": 5.6, "Am3": 5.48, "N1": -0.33, "N2": -0.33}, "spin_polarisation_at_fermi_level_percent": 100, "whole_band_gap_of_the_insulating_spin_eV": 1.17, "with_spin_orbit": {"sizes_of_spin_moments_μB": {"Am": {"from": 5.26, "to": 5.37}, "N": 0.29}, "net_spin_moment_μB_per_formula_unit": 29.18}, "without_it_on_the_same_k_points": {"sizes_of_spin_moments_μB": {"Am": {"from": 5.48, "to": 5.6}, "N": 0.33}, "net_spin_moment_μB_per_formula_unit": 30.0}, "list_of_orders": [{"order": "parallel spins", "energy_meV_per_magnetic_atom": 0}, {"order": "spins opposed in none of the Am3–Am3 pairs at 3.55 Å, none of the Am1–Am3 pairs at 3.55 Å, half of the Am2–Am3 pairs at 3.56 Å, none of the Am2–Am2 pairs at 3.57 Å, half of the Am1–Am2 pairs at 5.05 Å and half of the Am2–Am3 pairs at 5.05 Å", "energy_meV_per_magnetic_atom": 115}, {"order": "spins opposed in half of the Am3–Am3 pairs at 3.55 Å, none of the Am1–Am3 pairs at 3.55 Å, 1/4 of the Am2–Am3 pairs at 3.56 Å, 1/3 of the Am2–Am2 pairs at 3.57 Å, half of the Am1–Am2 pairs at 5.05 Å and half of the Am2–Am3 pairs at 5.05 Å", "energy_meV_per_magnetic_atom": 119}, {"order": "spins opposed in none of the Am3–Am3 pairs at 3.55 Å, none of the Am1–Am3 pairs at 3.55 Å, all of the Am2–Am3 pairs at 3.56 Å, none of the Am2–Am2 pairs at 3.57 Å, all of the Am1–Am2 pairs at 5.05 Å and all of the Am2–Am3 pairs at 5.05 Å", "energy_meV_per_magnetic_atom": 212}]}, "structure": {"cell": {"a": 6.182, "b": 10.71, "c": 6.179, "beta": 109.48}, "sites": [["La", "2a", 0, 0, 0], ["Am", "2d", 0, 0.5, 0.5], ["Am", "4g", 0, 0.3334, 0], ["Am", "4h", 0, 0.1684, 0.5], ["N", "4i", 0.2611, 0, 0.739], ["N", "8j", 0.2402, 0.325, 0.7455]], "relaxed_in": "r²SCAN", "starting_structure": "a guess, made by putting other elements into another crystal's structure, with its cell estimated from like compounds, by learned potentials and a fit to DFT's volumes"}, "ground_state": {"method": "r²SCAN", "program": "dft", "energy_above_hull_meV_per_atom": 15}, "notes_on_the_results": {"notes": ["By their coarse meshes of k-points, the list's energies can be several meV off.", "The pairs that N bridges at over 140° are Am–N–Am at 5.05 Å (175 to 176°).", "This is the lowest state found from 27 collinear starts. The list's distances and energies, per Am, are from rougher runs with fewer k-points, on the structure relaxed from parallel spins. With the two compared states relaxed and with the full k-points, the best other state lies 108 meV per Am higher. The list leaves out further states, from +130 up.", "It is a half-metal, with its gap in the minority spin. DFT can miss strong correlation in the 5f bands of americium, so the real states at the Fermi level may be quite different.", "Spin–orbit coupling takes the ground state's density of states at the Fermi level from 0.79 to 1.07 per eV per atom. So large a change may come from a sharp peak, and is then unreliable."]}}